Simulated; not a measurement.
{"formula": "K2Pu2SnS6", "space_group": "C2/m", "property": "Bader charges", "method": {"name": "r²SCAN+rVV10, with Bader's analysis of the density", "program": "our DFT code", "known_error": "In our tests on over 100 crystals, our DFT code's and VASP's mean charges of an element differed by 0.01 e in the median, and by about 0.3 e at most, in perchlorates, where our DFT code's match a calculation with all the electrons."}, "notes": ["A Bader charge is not an oxidation state: in a salt it's usually smaller, and in an alloy it also counts how the atoms share the space.", "Our own script averages the atoms' charges, and gives any maximum of the density on a bond between two like atoms of a non-metal or metalloid to those atoms.", "The values leave out spin–orbit coupling.", "The remaining notes are on the crystal's structure and ground state.", "A partly filled 5f shell has several states in r²SCAN, and a calculation can end in one that is up to 0.1 eV per atom above the lowest, with another gap and another ranking of the magnetic orders.", "r²SCAN puts the filled 5f levels of plutonium too high and the empty ones too low, so the real gap may be much wider than r²SCAN's.", "With spin–orbit coupling a gap in r²SCAN+rVV10 is usually too narrow, so it needn't be nearer the real one than the gap without.", "r²SCAN+rVV10 can choose the wrong magnetic order, or give one to a crystal that really has none."], "caution": "The crystal's structure or ground state is in some doubt; see the notes after the results.", "values": {"mean_charges_e": {"K": 0.82, "Pu": 1.83, "Sn": 1.67, "S": -1.16}, "mean_basin_volumes_Å3": {"K": 22.1, "Pu": 20.6, "Sn": 15.3, "S": 33.0}}, "structure": {"cell": {"a": 7.013, "b": 11.909, "c": 7.728, "beta": 107.59}, "sites": [["K", "4g", 0, 0.1705, 0], ["Pu", "4h", 0, 0.3333, 0.5], ["Sn", "2c", 0, 0, 0.5], ["S", "4i", 0.2396, 0, 0.3051], ["S", "8j", 0.2246, 0.1581, 0.6982]], "relaxed_in": "r²SCAN+rVV10", "starting_structure": "a calculated one from the Alexandria database"}, "ground_state": {"method": "r²SCAN+rVV10", "program": "our DFT code", "energy_above_hull_meV_per_atom": 58, "magnetic_order": "ferromagnetic", "kind_of_order_is_decided_in_this_method": false}, "notes_on_the_results": {"notes": ["The basins leave out 3% of the cell, where the density is under 0.001 electrons per bohr³.", "The remaining notes are on the crystal's structure and ground state.", "The ground state's moments on plutonium are the spins alone, without the orbital moments that spin–orbit coupling brings. The real moments on plutonium, and their order, may be quite different, or they may vanish.", "The magnetic order is undecided, since the lowest states are too close to rank with confidence."]}, "run_times": {"this_property": ["Our DFT code, r²SCAN+rVV10 single point with Bader charges (11 atoms, 160 k-points, spin-polarised): 73 s on 16 vCPUs (Intel Xeon)."]}}